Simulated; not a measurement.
{"formula": "La2Ti2O5Se2", "space_group": "C2/m", "property": "orbital make-up of the electronic states", "method": {"name": "r²SCAN, with Löwdin's projections of the states", "program": "our DFT code", "known_error": "In our tests on 61 crystals, our DFT code and VASP agreed within 0.05 eV on a centre and 1 point on a share nine times in ten, but another choice of orbitals often changes a share by 10 to 60% of itself, and typically moves a centre by 0.1 eV, or by 0.3 for an early metal's d and 0.7 for a metal's p."}, "notes": ["Our DFT code projects the states on free atoms' orbitals, made orthogonal by Löwdin's method, and our own script averages over energy, so counts and shares are approximate.", "A shell's centre is the mean energy of the middle 80% of its filled states, over all its element's atoms, and its marks are the means around their 10% and 90% points. Its count includes its share of the bonds, so a formally empty shell has one too.", "What a shell has below the lowest energy that is counted, as in the 2s bands of N, O and F, is left out, so its count can be short.", "Energies are from the valence-band top, and states are counted down to −12 eV. A shell may have gaps between its marks, so its centre is a mean and needn't be a level. Weight in a distant band can pull a mark far out, and the centre too.", "The shares of the highest filled and the lowest empty state are means over any states that are degenerate with them. Those within 0.3 eV can differ, since a flatter band nearby can outweigh that state.", "The rest of the states lies in shells that aren't named, such as most elements' outer s, or in no orbital, as between the atoms. Most metals' empty p shells aren't projected on, so their neighbours' counts and shares take in part of that weight.", "The d shell of La is wide enough to take in part of the neighbours' states, so its weight in the filled states can be too high.", "The f shell of La is empty in the free atom, so its count is mixed in from other states, and its weight in the filled states depends much on the projection.", "These states are calculated without spin–orbit coupling, which would split Se 4p."], "values": {"filled_shells": {"La 5d": {"electrons_per_atom": 1.5, "centre_eV": -3.31, "lower_mark_eV": -9.0, "upper_mark_eV": -1.0}, "La 4f": {"electrons_per_atom": 0.2, "centre_eV": -2.13, "lower_mark_eV": -5.0, "upper_mark_eV": -0.6}, "Ti 3d": {"electrons_per_atom": 2.0, "centre_eV": -4.79, "lower_mark_eV": -5.7, "upper_mark_eV": -3.0}, "O 2p": {"electrons_per_atom": 4.8, "centre_eV": -4.1, "lower_mark_eV": -5.6, "upper_mark_eV": -2.5}, "Se 4p": {"electrons_per_atom": 4.5, "centre_eV": -1.55, "lower_mark_eV": -3.1, "upper_mark_eV": -0.6}}, "shares_within_0.3_eV_of_the_valence_band_top_percent": {"Se 4p": 77, "O 2p": 7, "La 5d": 6, "La 4f": 4, "Ti 3d": 2, "the rest": 4}, "shares_within_0.3_eV_of_the_conduction_band_bottom_percent": {"Ti 3d": 88, "O 2p": 7, "La 5d": 3, "La 4f": 1, "Se 4p": 1, "the rest": 1}, "shares_of_the_highest_filled_state_percent": {"Se 4p": 81, "La 4f": 6, "O 2p": 5, "La 5d": 4, "Ti 3d": 1, "the rest": 3}, "shares_of_the_lowest_empty_state_percent": {"Ti 3d": 90, "O 2p": 4, "La 5d": 2, "La 4f": 1, "Se 4p": 1}}, "structure": {"cell": {"a": 5.594, "b": 5.588, "c": 12.422, "beta": 102.67}, "sites": [["La", "4i", 0.3429, 0, 0.6853], ["Ti", "4i", 0.0549, 0, 0.1478], ["O", "2a", 0, 0, 0], ["O", "8j", 0.1499, 0.246, 0.8184], ["Se", "4i", 0.2013, 0, 0.4019]], "relaxed_in": "r²SCAN", "starting_structure": "a calculated one from the Alexandria database"}, "ground_state": {"method": "r²SCAN", "program": "our DFT code", "energy_above_hull_meV_per_atom": 42, "magnetic_order": "none"}, "notes_on_the_results": {"notes": ["The remaining notes are on the crystal's structure and ground state.", "At its size, the gap in r²SCAN is typically 20 to 40% too narrow, by our tests, and can be under half the real one."]}, "run_times": {"this_property": ["Our DFT code, r²SCAN single point with density of states (11 atoms, 192 k-points, 980-point k-mesh for the density of states): 24 s on 16 vCPUs (AMD EPYC)."]}}